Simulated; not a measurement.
{"formula": "Pd6SnTeS", "space_group": "I4mm", "property": "Mössbauer parameters", "of": {"nucleus": "119Sn"}, "method": {"name": "r²SCAN", "program": "dft", "known_error": "In our tests its isomer shifts missed 27 measured ones by 0.12 mm/s on average, and its splittings were typically a quarter off, and too large for tin(II)."}, "notes": ["The parameters are for atoms at rest. Velocities are for the γ ray of 23.87 keV. The splitting has the sign of eQVzz, for the excited level's tabulated quadrupole moment Q of −132 mb (Stone, IAEA, INDC(NDS)-0833, 2021).", "The isomer shift is against CaSnO₃ or SnO₂, from the density at the nucleus by a straight line that is fitted to the measured shifts of 27 sites. How well it ranks similar crystals hasn't been tested.", "Spin–orbit coupling is left out, which can move the gradients at and beside Sn and Te. In our tests it moved some heavy elements' by next to nothing, and Bi's in Bi₂Se₃ by over half."], "values": {"sites": {"Sn": {"isomer_shift_mm_per_s": 1.58, "quadrupole_splitting_mm_per_s": 0.25, "Vzz_1e21_V_per_m2": -3.0, "asymmetry": 0, "Vzz_axis": "along c"}}}, "structure": {"cell": {"a": 4.01, "c": 19.744}, "sites": [["Pd", "2a", 0, 0, 0], ["Pd", "2a", 0, 0, 0.2852], ["Pd", "4b", 0, 0.5, 0.1002], ["Pd", "4b", 0, 0.5, 0.3984], ["Sn", "2a", 0, 0, 0.4975], ["Te", "2a", 0, 0, 0.8045], ["S", "2a", 0, 0, 0.167]], "relaxed_in": "r²SCAN", "starting_structure": "a calculated one, made by putting other elements into a structure from the Materials Project or the Crystallography Open Database and relaxing it with the learned potential PET-OMat"}, "ground_state": {"method": "r²SCAN", "program": "dft", "energy_above_hull_meV_per_atom": 25, "magnetic_order": "none"}, "notes_on_the_results": {"notes": ["By Löwdin's projections, Sn's valence shell holds 1.40 s and 2.57 p electrons, of which the p orbital along the axis of Vzz holds 0.91 electrons, and the two across it 0.83 each on average. These counts move charge from anions to cations, so they compare only between sites with like neighbours, and to about 0.03 electron. In our tests an imbalance of under 0.2 electron followed the gradient poorly. In a few test crystals an s electron was worth about +3.6 mm/s of shift, and a p electron −0.4."]}, "run_times": {"this_property": ["r²SCAN single point with electric field gradients (9 atoms, 2,700 k-points): 26 s on 16 vCPUs (AMD EPYC).", "r²SCAN single point with electric field gradients (9 atoms, 1,152 k-points): 45 s on 4 vCPUs (AMD EPYC).", "r²SCAN single point (9 atoms, 576 k-points): 40 s on 4 vCPUs (AMD EPYC).", "Together these used 13 vCPU-minutes."]}}